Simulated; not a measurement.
{"material": "amorphous Al₀.₉La₀.₁O₁.₅ on monolayer MoS₂", "family": "amorphous insulators on monolayer channels", "design": {"channel": "MoS2", "host": "Al", "guest": "La", "share": 0.1, "nitrogen": 0}, "what": "one periodic stack of amorphous Al₀.₉La₀.₁O₁.₅ and monolayer MoS₂, with two interfaces", "formula": "Al47La5Mo12H8O82S24", "method": "A stack is periodic, with one perfect trigonal prismatic sheet of 12 formula units between the two faces of a film of the insulator. The film was melted and quenched alone by the learned potential PET-MAD, with every mass set to 25 u, and four hydrogens on each face, which extra anions balance (two H₂O in an oxide). Restraints kept it within 21 Å, the anions apart, and each hydrogen on an anion near its face. That potential, with D3's dispersion, laid the sheet on the film and set the stack's height. Then r²SCAN+rVV10 relaxed its atoms for up to about eight steps at Γ, and r²SCAN at one other k-point lined up the sheet and the film's middle by the potentials at their atoms. The insulator's edges are medians over 6 cells of the glass alone, which PET-MAD quenched and r²SCAN relaxed. They are from PBE0 with 1/ε∞ of exact exchange, in one snapshot of PET-MAD's zero-point and 300 K vibrations. The sheet is cut from the 2H crystal, as r²SCAN+rVV10 relaxes that. Its edges are the free sheet's in HSE06, each moved as spin–orbit coupling moves r²SCAN's. The code is our DFT code, but for the crystal, the spin–orbit shifts and the glass's ε∞, which are VASP's.", "check_against_measurements": {"summary": "This method failed its check, against 20 barriers for holes by photoemission on MoS₂ and WS₂ of one or more layers. A change of insulator was 1.31 eV off (root mean square), where 0.5 was allowed and predicting no change gives 1.28. The values were 1.0 eV off, and the worst, one each of TiO₂ and ZnO, 2.5 eV. Three changes of channel on silica were 0.95 eV off, against 0.57. Six conduction edges by internal photoemission were from 0.4 eV too low to 1.4 eV too high. These figures are from before hydrogen was tethered to the anions in the melt. The channel's gap, which the barrier for electrons subtracts, is unchecked, as are the density, the permittivity and the bonds.", "properties": {}}, "caveats": ["The barriers rest on the dipoles of the film's faces, which the potential and the assumed amount of hydrogen set, and the standard errors leave that out. The potential feels no long-range field, and nothing keeps a film unpolarised. So a stack's barriers are for the film's middle, between faces whose own can differ by 2 eV. An insulator that is grown on a sheet may meet it quite differently, and its screening of the sheet's gap isn't included.", "A stack has a gap if r²SCAN gives it over 0.3 eV at its one k-point. The others are averaged in, and the mean is unsound if they are the majority.", "By our own rule, a cell is partly crystallised if its cations' strongest Bragg peak is over half a perfect crystal's. Glassy ones have 0.15 to 0.4 of it, and some lie between.", "The hybrid's gaps of these glasses can miss those of real films by about 2 eV either way. Silica's is 9.9 eV against a measured 8.9 (Afanas'ev and Stesmans, 2000).", "The quick quench leaves defects in some films, such as molecules of water, or silicon with under four anions."], "against_photoemission": "This very pair wasn't compared. In the check's Al₂O₃ on monolayer MoS₂, the insulator's conduction edge over the channel's valence edge is 0.31 eV above one group's measured value, and the barrier for holes is 0.61 eV below one group's measured value. In the check's Al₂O₃ on multilayer MoS₂, the barrier for holes is within 0.1 eV of the median of 2 series of measurements (whose values span 0.0 eV). This design may miss by another amount.", "this_stack": {"electron_barrier_ev": 1.487, "hole_barrier_ev": 3.491, "r2scan_gap_at_one_k_point_ev": 2.075}, "mean_of_all_stacks": {"electron_barrier_ev": 2.324, "hole_barrier_ev": 2.651, "percent_with_a_gap": 100.0}, "partly_crystallised": false, "strongest_bragg_peak_of_the_cations": 0.211, "closest_pair_across_without_hydrogen": {"atoms": "S–O", "angstrom": 2.86}, "hydrogens_on_no_anion": 0, "oxygens_with_two_or_more_hydrogens": 0, "quench_ps": 14.4, "structure_from_learned_potential": {"lattice_angstrom": [[11.0, 0.0, 0.0], [-5.5, 9.526, 0.0], [0.0, 0.0, 25.314]], "sites_fractional": [["Mo", 0.1881, 0.6795, 0.0611], ["S", 0.8517, 0.3434, 0.9997], ["S", 0.8535, 0.3442, 0.1225], ["Mo", 0.3544, 0.0118, 0.0611], ["S", 0.0197, 0.677, 0.9998], ["S", 0.0195, 0.6787, 0.1222], ["Mo", 0.1865, 0.1779, 0.0605], ["S", 0.8532, 0.8446, 0.9991], ["S", 0.8525, 0.8441, 0.1221], ["Mo", 0.3559, 0.5114, 0.0603], ["S", 0.0195, 0.1774, 0.9991], ["S", 0.0201, 0.178, 0.122], ["Mo", 0.5216, 0.8459, 0.0615], ["S", 0.1881, 0.513, 0.0001], ["S", 0.1895, 0.5107, 0.1207], ["Mo", 0.5197, 0.3445, 0.0604], ["S", 0.1871, 0.011, 0.9994], ["S", 0.1862, 0.0118, 0.1222], ["Mo", 0.6868, 0.6777, 0.0604], ["S", 0.3532, 0.344, 0.9989], ["S", 0.3533, 0.3442, 0.1218], ["Mo", 0.8531, 0.011, 0.0608], ["S", 0.5215, 0.6801, 0.9994], ["S", 0.5211, 0.6778, 0.1222], ["Mo", 0.6866, 0.1775, 0.0612], ["S", 0.3561, 0.846, 0.0002], ["S", 0.3544, 0.8456, 0.1228], ["Mo", 0.8522, 0.5101, 0.0611], ["S", 0.5208, 0.1779, 0.9994], ["S", 0.5207, 0.1795, 0.1223], ["Mo", 0.0193, 0.8445, 0.0606], ["S", 0.6868, 0.511, 0.9992], ["S", 0.6853, 0.5111, 0.1219], ["Mo", 0.0191, 0.3434, 0.0604], ["S", 0.6867, 0.0115, 0.9997], ["S", 0.6882, 0.0124, 0.1227], ["O", 0.6588, 0.5161, 0.5217], ["O", 0.6899, 0.3461, 0.6996], ["Al", 0.5742, 0.2081, 0.3455], ["O", 0.6436, 0.5004, 0.6339], ["Al", 0.6384, 0.3423, 0.5114], ["O", 0.7596, 0.6248, 0.7541], ["O", 0.3826, 0.2998, 0.8691], ["O", 0.7041, 0.784, 0.4842], ["O", 0.4092, 0.0481, 0.6137], ["Al", 0.6112, 0.5072, 0.7855], ["O", 0.8045, 0.7231, 0.3173], ["O", 0.2014, 0.3561, 0.7877], ["O", 0.9822, 0.51, 0.3211], ["Al", 0.9146, 0.3476, 0.3529], ["Al", 0.0679, 0.97, 0.5122], ["O", 0.6812, 0.0014, 0.4808], ["Al", 0.5836, 0.5495, 0.5813], ["O", 0.6646, 0.4139, 0.8284], ["O", 0.0084, 0.4022, 0.4142], ["Al", 0.6887, 0.7496, 0.3618], ["Al", 0.4991, 0.9158, 0.4646], ["Al", 0.0857, 0.2953, 0.4309], ["O", 0.6526, 0.6027, 0.4032], ["O", 0.6109, 0.3813, 0.3348], ["O", 0.0897, 0.2417, 0.6097], ["O", 0.966, 0.9, 0.4448], ["O", 0.3949, 0.4103, 0.5758], ["Al", 0.3481, 0.4461, 0.7459], ["Al", 0.0384, 0.1946, 0.5409], ["Al", 0.4839, 0.6998, 0.8334], ["Al", 0.3735, 0.2152, 0.8099], ["O", 0.604, 0.9478, 0.5827], ["O", 0.542, 0.5269, 0.2751], ["O", 0.769, 0.1335, 0.8536], ["Al", 0.6428, 0.8584, 0.6344], ["O", 0.7675, 0.9265, 0.3851], ["Al", 0.0723, 0.1724, 0.7944], ["Al", 0.3124, 0.5811, 0.4868], ["O", 0.2787, 0.7638, 0.3287], ["La", 0.0886, 0.6823, 0.5899], ["O", 0.6182, 0.7261, 0.5855], ["O", 0.6429, 0.8164, 0.8605], ["O", 0.1807, 0.2586, 0.3855], ["Al", 0.1305, 0.9744, 0.7409], ["O", 0.3513, 0.6028, 0.8849], ["O", 0.7355, 0.2079, 0.3595], ["Al", 0.3329, 0.3312, 0.5111], ["O", 0.0623, 0.5158, 0.2152], ["Al", 0.1241, 0.467, 0.7769], ["O", 0.3379, 0.3907, 0.6788], ["O", 0.2737, 0.5975, 0.4164], ["O", 0.9242, 0.013, 0.5246], ["O", 0.1478, 0.8956, 0.3536], ["O", 0.4726, 0.0666, 0.3039], ["O", 0.0211, 0.4248, 0.9022], ["Al", 0.7001, 0.5304, 0.291], ["O", 0.4342, 0.8006, 0.7939], ["O", 0.2529, 0.5462, 0.7251], ["Al", 0.7558, 0.9741, 0.8319], ["O", 0.4299, 0.1248, 0.3948], ["O", 0.7035, 0.9676, 0.7601], ["Al", 0.6234, 0.6061, 0.4695], ["O", 0.1797, 0.3645, 0.4922], ["Al", 0.8622, 0.9751, 0.7334], ["Al", 0.9595, 0.5577, 0.2521], ["O", 0.9147, 0.0025, 0.8033], ["O", 0.8055, 0.9717, 0.6621], ["O", 0.9479, 0.339, 0.7918], ["O", 0.7309, 0.3007, 0.4667], ["Al", 0.0983, 0.6964, 0.3368], ["O", 0.847, 0.236, 0.6478], ["Al", 0.1657, 0.5848, 0.8872], ["O", 0.0523, 0.8377, 0.553], ["O", 0.9574, 0.8912, 0.7153], ["O", 0.4907, 0.5758, 0.7896], ["O", 0.8694, 0.4718, 0.5965], ["O", 0.4517, 0.7605, 0.5003], ["Al", 0.3841, 0.1023, 0.4621], ["Al", 0.8276, 0.2995, 0.5894], ["Al", 0.0963, 0.1886, 0.3223], ["O", 0.5065, 0.7713, 0.6815], ["Al", 0.3528, 0.9571, 0.35], ["Al", 0.7915, 0.4908, 0.6571], ["O", 0.4544, 0.2705, 0.4906], ["O", 0.2601, 0.7779, 0.6619], ["Al", 0.3512, 0.9562, 0.673], ["Al", 0.8018, 0.1929, 0.4783], ["O", 0.6675, 0.9634, 0.2918], ["Al", 0.087, 0.8598, 0.4202], ["O", 0.2665, 0.0435, 0.6962], ["O", 0.4334, 0.5105, 0.4771], ["O", 0.2116, 0.97, 0.4652], ["O", 0.2584, 0.5551, 0.6133], ["Al", 0.1044, 0.574, 0.4403], ["O", 0.7869, 0.4972, 0.2433], ["La", 0.4657, 0.271, 0.6669], ["Al", 0.6241, 0.8399, 0.5314], ["O", 0.9184, 0.1508, 0.4421], ["Al", 0.946, 0.1596, 0.6583], ["O", 0.2473, 0.3166, 0.2891], ["Al", 0.9292, 0.7208, 0.7327], ["O", 0.5, 0.0112, 0.7133], ["Al", 0.2579, 0.3985, 0.6212], ["Al", 0.7754, 0.0638, 0.3417], ["O", 0.4417, 0.8926, 0.4004], ["Al", 0.9883, 0.854, 0.3034], ["O", 0.1926, 0.1054, 0.7906], ["O", 0.0367, 0.736, 0.2763], ["Al", 0.9362, 0.2848, 0.8602], ["Al", 0.5303, 0.8819, 0.7382], ["O", 0.1849, 0.159, 0.5243], ["O", 0.4538, 0.349, 0.7584], ["O", 0.0202, 0.0203, 0.2996], ["Al", 0.527, 0.0554, 0.5691], ["O", 0.9504, 0.2152, 0.3289], ["O", 0.162, 0.6013, 0.5046], ["O", 0.1656, 0.6045, 0.8185], ["O", 0.0474, 0.2061, 0.8647], ["O", 0.6484, 0.2388, 0.566], ["O", 0.0561, 0.6842, 0.4089], ["O", 0.4513, 0.1121, 0.8124], ["O", 0.4603, 0.0244, 0.5024], ["La", 0.2701, 0.8604, 0.8295], ["O", 0.9041, 0.2501, 0.5373], ["O", 0.0934, 0.8106, 0.768], ["La", 0.6826, 0.2181, 0.7749], ["La", 0.4266, 0.4289, 0.3602], ["Al", 0.3162, 0.6573, 0.6706], ["O", 0.5059, 0.6824, 0.3495], ["Al", 0.8389, 0.9558, 0.4557], ["O", 0.2049, 0.7526, 0.9049], ["O", 0.9452, 0.6387, 0.6765], ["O", 0.0057, 0.1545, 0.7222], ["Al", 0.3847, 0.7268, 0.3697], ["H", 0.2656, 0.3176, 0.2519], ["H", 0.5426, 0.608, 0.2605], ["H", 0.5981, 0.9878, 0.2803], ["H", 0.1613, 0.5799, 0.2131], ["H", 0.6066, 0.3736, 0.8594], ["H", 0.3683, 0.3791, 0.8689], ["H", 0.3981, 0.6202, 0.9189], ["H", 0.1329, 0.2631, 0.884]]}, "structure_after_r2scan": {"lattice_angstrom": [[11.0, 0.0, 0.0], [-5.5, 9.526, 0.0], [0.0, 0.0, 25.314]], "sites_fractional": [["Mo", 0.2026, 0.6984, 0.0649], ["S", 0.8664, 0.3624, 0.0037], ["S", 0.8681, 0.3624, 0.1268], ["Mo", 0.3688, 0.0303, 0.0654], ["S", 0.0344, 0.6962, 0.0036], ["S", 0.035, 0.6966, 0.127], ["Mo", 0.2015, 0.1969, 0.0647], ["S", 0.8695, 0.8642, 0.0031], ["S", 0.8681, 0.8629, 0.1267], ["Mo", 0.3703, 0.5303, 0.064], ["S", 0.0345, 0.1968, 0.003], ["S", 0.0354, 0.1975, 0.1267], ["Mo", 0.5353, 0.8638, 0.0654], ["S", 0.202, 0.5315, 0.0033], ["S", 0.2051, 0.5303, 0.1245], ["Mo", 0.535, 0.3632, 0.0646], ["S", 0.2018, 0.0295, 0.0033], ["S", 0.2015, 0.0306, 0.1267], ["Mo", 0.7024, 0.6969, 0.0644], ["S", 0.3685, 0.3626, 0.0026], ["S", 0.3684, 0.3636, 0.1263], ["Mo", 0.8687, 0.0302, 0.0651], ["S", 0.5364, 0.6984, 0.0027], ["S", 0.5357, 0.6959, 0.1264], ["Mo", 0.7014, 0.1965, 0.0654], ["S", 0.3699, 0.8648, 0.0037], ["S", 0.3688, 0.8638, 0.1272], ["Mo", 0.8679, 0.5294, 0.0654], ["S", 0.5352, 0.1962, 0.0032], ["S", 0.5351, 0.1975, 0.127], ["Mo", 0.0349, 0.8631, 0.0652], ["S", 0.7023, 0.5297, 0.0029], ["S", 0.7006, 0.5301, 0.1262], ["Mo", 0.0343, 0.3631, 0.0646], ["S", 0.7017, 0.0302, 0.0035], ["S", 0.7021, 0.0299, 0.1271], ["O", 0.654, 0.5119, 0.52], ["O", 0.6855, 0.3414, 0.6989], ["Al", 0.5682, 0.202, 0.3434], ["O", 0.6404, 0.4955, 0.6325], ["Al", 0.6338, 0.3385, 0.5097], ["O", 0.7559, 0.6214, 0.7525], ["O", 0.3813, 0.2982, 0.8681], ["O", 0.6983, 0.7793, 0.4827], ["O", 0.4064, 0.0433, 0.613], ["Al", 0.6079, 0.5028, 0.7838], ["O", 0.7989, 0.7182, 0.3154], ["O", 0.1982, 0.3514, 0.7866], ["O", 0.9722, 0.5069, 0.3223], ["Al", 0.9082, 0.3431, 0.3524], ["Al", 0.0635, 0.9666, 0.511], ["O", 0.6775, 0.9974, 0.4794], ["Al", 0.5797, 0.5448, 0.5802], ["O", 0.6627, 0.4116, 0.8271], ["O", 0.0027, 0.3974, 0.4136], ["Al", 0.6826, 0.7447, 0.3598], ["Al", 0.4955, 0.9126, 0.4635], ["Al", 0.0811, 0.291, 0.4295], ["O", 0.6475, 0.5982, 0.4014], ["O", 0.6036, 0.3749, 0.3322], ["O", 0.0854, 0.2388, 0.6085], ["O", 0.9614, 0.8973, 0.4433], ["O", 0.3913, 0.4056, 0.5745], ["Al", 0.3444, 0.4415, 0.7447], ["Al", 0.0341, 0.1909, 0.5398], ["Al", 0.4816, 0.6944, 0.8323], ["Al", 0.3699, 0.2112, 0.8093], ["O", 0.6002, 0.9435, 0.5814], ["O", 0.54, 0.525, 0.2731], ["O", 0.7664, 0.1278, 0.8529], ["Al", 0.6383, 0.8537, 0.6335], ["O", 0.7616, 0.9213, 0.3838], ["Al", 0.0692, 0.1679, 0.7932], ["Al", 0.3081, 0.5778, 0.4861], ["O", 0.2721, 0.758, 0.3278], ["La", 0.0831, 0.6784, 0.5891], ["O", 0.6129, 0.721, 0.5846], ["O", 0.6415, 0.8099, 0.859], ["O", 0.1772, 0.2574, 0.3833], ["Al", 0.1288, 0.9694, 0.7404], ["O", 0.3529, 0.5923, 0.8842], ["O", 0.7294, 0.2016, 0.3577], ["Al", 0.328, 0.3267, 0.5099], ["O", 0.066, 0.5055, 0.223], ["Al", 0.1217, 0.4632, 0.777], ["O", 0.3341, 0.3855, 0.6778], ["O", 0.2674, 0.5929, 0.4157], ["O", 0.9198, 0.0093, 0.5233], ["O", 0.1438, 0.8915, 0.3525], ["O", 0.4676, 0.0592, 0.3024], ["O", 0.0238, 0.4168, 0.9029], ["Al", 0.6961, 0.525, 0.2888], ["O", 0.4322, 0.7973, 0.7939], ["O", 0.2483, 0.5418, 0.7243], ["Al", 0.7535, 0.9687, 0.831], ["O", 0.4249, 0.1212, 0.3929], ["O", 0.7005, 0.9629, 0.7591], ["Al", 0.6184, 0.6016, 0.4677], ["O", 0.174, 0.3581, 0.491], ["Al", 0.8592, 0.9698, 0.7321], ["Al", 0.9574, 0.5532, 0.252], ["O", 0.912, 0.9974, 0.8019], ["O", 0.8019, 0.9668, 0.661], ["O", 0.9456, 0.3357, 0.7921], ["O", 0.7253, 0.2955, 0.465], ["Al", 0.0922, 0.6932, 0.3364], ["O", 0.8416, 0.2297, 0.6458], ["Al", 0.1687, 0.5768, 0.8881], ["O", 0.0461, 0.8306, 0.55], ["O", 0.9561, 0.8871, 0.7143], ["O", 0.4877, 0.5721, 0.7873], ["O", 0.8651, 0.4674, 0.5956], ["O", 0.447, 0.7571, 0.4992], ["Al", 0.3805, 0.0986, 0.4604], ["Al", 0.8232, 0.2954, 0.5879], ["Al", 0.0912, 0.1854, 0.3201], ["O", 0.5022, 0.767, 0.6808], ["Al", 0.3466, 0.9512, 0.3483], ["Al", 0.7872, 0.4863, 0.6567], ["O", 0.4497, 0.2669, 0.4888], ["O", 0.2564, 0.7731, 0.6606], ["Al", 0.3483, 0.9512, 0.6723], ["Al", 0.7979, 0.189, 0.4764], ["O", 0.6673, 0.9568, 0.29], ["Al", 0.0826, 0.8573, 0.4192], ["O", 0.2635, 0.0382, 0.6953], ["O", 0.4284, 0.5068, 0.4761], ["O", 0.2076, 0.9686, 0.4637], ["O", 0.2571, 0.5512, 0.6123], ["Al", 0.0985, 0.5692, 0.4398], ["O", 0.785, 0.4925, 0.2419], ["La", 0.4619, 0.2651, 0.6658], ["Al", 0.6191, 0.8346, 0.5304], ["O", 0.9142, 0.146, 0.4403], ["Al", 0.9413, 0.1548, 0.6573], ["O", 0.2424, 0.3104, 0.2865], ["Al", 0.9266, 0.7165, 0.7321], ["O", 0.4967, 0.0066, 0.7128], ["Al", 0.2547, 0.3938, 0.6201], ["Al", 0.7718, 0.0592, 0.3402], ["O", 0.4351, 0.8877, 0.3996], ["Al", 0.9816, 0.8491, 0.3011], ["O", 0.19, 0.1016, 0.7895], ["O", 0.0319, 0.732, 0.2753], ["Al", 0.934, 0.2789, 0.8603], ["Al", 0.5269, 0.8774, 0.7378], ["O", 0.1808, 0.1546, 0.524], ["O", 0.4501, 0.3438, 0.7575], ["O", 0.0142, 0.0154, 0.2988], ["Al", 0.5237, 0.0518, 0.5679], ["O", 0.9456, 0.2121, 0.3279], ["O", 0.1567, 0.5956, 0.5042], ["O", 0.1655, 0.5993, 0.8196], ["O", 0.0435, 0.198, 0.8637], ["O", 0.6438, 0.2357, 0.5646], ["O", 0.0525, 0.6818, 0.4088], ["O", 0.4481, 0.1084, 0.8122], ["O", 0.4562, 0.021, 0.5012], ["La", 0.2654, 0.8545, 0.8318], ["O", 0.8996, 0.2466, 0.5354], ["O", 0.0908, 0.8054, 0.7675], ["La", 0.6783, 0.2126, 0.7753], ["La", 0.421, 0.4245, 0.3572], ["Al", 0.3123, 0.6526, 0.6698], ["O", 0.4989, 0.6769, 0.3488], ["Al", 0.8337, 0.9516, 0.4546], ["O", 0.212, 0.7448, 0.907], ["O", 0.9421, 0.6323, 0.6763], ["O", 0.0015, 0.1504, 0.721], ["Al", 0.3778, 0.7215, 0.3688], ["H", 0.2597, 0.3161, 0.2491], ["H", 0.5381, 0.602, 0.2559], ["H", 0.5986, 0.9793, 0.2764], ["H", 0.1575, 0.5679, 0.2093], ["H", 0.6077, 0.3749, 0.859], ["H", 0.3621, 0.3743, 0.8695], ["H", 0.4013, 0.6123, 0.9179], ["H", 0.1281, 0.2539, 0.8837]]}, "definitions": "The barrier for holes is the channel's valence edge less the insulator's, and that for electrons is the insulator's conduction edge less the channel's. By our own rule, the glass's valence edge passes over one filled level for every 20 anions, which in oxides usually puts it 0.2 to 0.7 eV under the highest, and with nitrogen can put it further. Its conduction edge passes over up to as many empty levels that are spread over fewer than ten atoms.", "run_times": ["r²SCAN and HSE06 on the channel in our DFT code, 2 runs (3 to 12 atoms): 8 to 30 s each on 16 vCPUs (AMD EPYC, Intel Xeon).", "melt, quench and vibrations of the glass with PET-MAD, 6 runs (120 atoms): 2,777 to 2,895 s each on 4 vCPUs (AMD EPYC).", "r²SCAN relaxation of the glass in our DFT code, 6 runs (120 atoms): 106 to 367 s each on 16 vCPUs (AMD EPYC, Intel Xeon).", "levels of the glass in our DFT code, once with HSE06 and twice with dielectric-dependent PBE0, 6 runs (120 atoms): 172 to 497 s each on 16 vCPUs (AMD EPYC, Intel Xeon).", "melt and quench of the film with PET-MAD, 16 runs (142 atoms): 2,081 to 4,354 s each on 4 vCPUs (AMD EPYC).", "relaxation of the sheet on the film with PET-MAD and D3, 16 runs (178 atoms): 449 to 817 s each on 4 vCPUs (AMD EPYC).", "r²SCAN+rVV10 relaxation of the stack in our DFT code, 16 runs (178 atoms): 58 to 168 s each on 16 vCPUs (AMD EPYC, Intel Xeon)."]}